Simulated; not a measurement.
{"material": "amorphous Si₆₄B₃₆ at 2.424 g/cm³", "family": "covalent amorphous films", "design": {"base": "B", "second": "Si", "second_percent": 64, "third": null, "third_percent": 0, "fourth": null, "fourth_percent": 0, "packing": 103}, "nominal_atomic_percent": {"B": 36.0, "Si": 64.0}, "method": "Learned potentials (NEPs) cooled 6 melts of about 100 atoms (starting temperature 2300 to 2800 K) at 4.9 to 24 K/ps, at the design's density. Of several coolings of each, the amorphous one of lowest energy was annealed by the learned potential PET-MAD. The amorphous ones were 6 from NEP89. r²SCAN+rVV10 then relaxed each glass's atoms at 0 K. Springs hindered gas molecules from forming while it was hot, and where there is Si they also hinder any O from bonding to C or H. The density is an input. So fast a quench leaves far more dangling bonds than a real film has, and the composition may really crystallise or unmix. VASP then calculated the cells in r²SCAN+rVV10 at one k-point, without spin. A cell counts as relaxed if no force is over 0.15 eV/Å. A learned potential proposes how the ions follow a strain or a field, and directions in which it slides are pinned. That can leave one cell's modulus a fifth too high. The moduli are Voigt's averages, an upper bound. Neighbours are counted within 0.4 Å of the sum of their covalent radii but not across four-membered rings, and their means are over the atoms other than hydrogen. The mean bond length averages each kind of bond's median, and leaves out bonds to hydrogen. The formation energy is from the elements' crystals and molecules, whose runs had their own cutoff and k-meshes, with no correction. The electrons' responses are plain r²SCAN's. The spectrum is of independent electrons on a finer mesh, with the empty bands raised by HSE06's shift. The index is at 633 nm, from ε∞ in a finite field, with that spectrum's dispersion. A defect's absorption can pull a cell's index below √ε∞.", "check_against_measurements": {"summary": "Against measurements on deposited films, at their measured densities, this method's mean error, and its root-mean-square error in a change, were: Young's modulus 15% high and 31% (9 cases, and 4 with no value); index 31% high and 76% (10 cases, and 7 with no value); dielectric constant κ 4% low and 23% (13 cases, and 1 with no value). Over amorphous materials of all sorts, they were 1% high and 2% for 50 bond lengths, and 1% high and 13% for 53 coordination numbers. The index did no better than predicting no change. No formation energy or thermal conductivity was compared.", "properties": {"Young's modulus": {"bar": "missed, with an error in a change of 31%, against a bar of 22% and 143% for predicting no change", "least_change_taken_as_resolved": "37%"}, "dielectric constant κ": {"bar": "missed, with an error in a change of 23%, against a bar of 15% and 40% for predicting no change", "least_change_taken_as_resolved": "27%"}, "mean bond length": {"bar": "missed, with an error in a change of 2.7% among films, against a bar of 2% and 22% for predicting no change", "least_change_taken_as_resolved": "4%"}, "mean coordination number": {"bar": "missed, with an error in a change of 13% (15% among films), against a bar of 10% and 69% for predicting no change", "least_change_taken_as_resolved": "17%"}}, "failed": {"refractive index": "an error in a change of 76%, against a bar of 3.5% and 18% for predicting no change"}}, "density_g_per_cm3": {"mean": 2.424, "standard_error": 0.0, "cells": 6}, "youngs_modulus_gpa": {"mean": 150.766, "standard_error": 5.365, "cells": 6}, "mean_coordination": {"mean": 4.597, "standard_error": 0.039, "cells": 6}, "mean_bond_length_angstrom": {"mean": 2.12, "standard_error": 0.005, "cells": 6}, "formation_energy_ev_per_atom": {"mean": 0.31, "standard_error": 0.016, "cells": 6}, "pressure_gpa": {"mean": 0.052, "standard_error": 0.425, "cells": 6}, "reuss_lower_bound_on_youngs_modulus_gpa": 146.553, "neighbours": {"B": {"B": {"number": 2.944, "median_distance_angstrom": 1.782}, "Si": {"number": 2.25, "median_distance_angstrom": 2.051}}, "Si": {"B": {"number": 1.266, "median_distance_angstrom": 2.051}, "Si": {"number": 2.995, "median_distance_angstrom": 2.364}}}, "notes_on_the_results": {"remarks": ["Cell 1 gave no response to a field. Its ε∞ was very uneven or far too large, as a level in the gap can make it, and is left out.", "Cell 2 gave no response to a field. Its gap in r²SCAN is under 0.25 eV, which is too narrow for a finite field.", "Cell 3 gave no response to a field. Its gap in r²SCAN is under 0.25 eV, which is too narrow for a finite field.", "Cell 4 gave no response to a field. Its ε∞ was very uneven or far too large, as a level in the gap can make it, and is left out.", "HSE06's highest filled and lowest empty levels at Γ, which may be a defect's, lie 0.46, 0.34, 0.31, 0.36 eV apart in the cells. It puts the six levels on each side of the gap 0.32 eV further apart, on average, than r²SCAN does."]}, "run_times": ["melt and quenches on learned NEPs in LAMMPS, and an anneal on PET-MAD-S 1.6, 6 runs (100 atoms): 5,330 to 5,554 s each on 4 vCPUs (AMD EPYC).", "r²SCAN+rVV10 relaxation in VASP, 6 runs (100 atoms): 430 to 584 s each on 16 vCPUs (AMD EPYC, Intel Xeon).", "r²SCAN response to a field in VASP, 2 runs (100 atoms): 1,564 to 6,594 s each on 16 vCPUs (AMD EPYC).", "r²SCAN+rVV10 force constants in VASP, 2 runs (100 atoms): 281 to 420 s each on 16 vCPUs (AMD EPYC, Intel Xeon).", "r²SCAN+rVV10 elastic constants in VASP, 6 runs (100 atoms): 489 to 862 s each on 16 vCPUs (AMD EPYC, Intel Xeon).", "HSE06 levels in VASP, 4 runs (100 atoms): 42 to 167 s each on 16 vCPUs (AMD EPYC, Intel Xeon).", "r²SCAN optical spectrum in VASP, 4 runs (100 atoms): 297 to 335 s each on 16 vCPUs (AMD EPYC).", "r²SCAN response to a field in VASP, with no result, 2 runs: 24 to 40 s each on 16 vCPUs (AMD EPYC, Intel Xeon)."]}